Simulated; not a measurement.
{"formula": "Cd3ZnTe4", "space_group": "P-43m", "property": "point defect", "of": {"defect": "Zn on Cd's site"}, "method": {"name": "HSE06 supercell at one k-point, with the atoms relaxed from where r²SCAN+rVV10 left them after a search in PBEsol, and corrected for its size, with r²SCAN+rVV10's changes of energy in a larger supercell of 96 atoms", "program": "VASP 6.6.1, with our DFT code for the band gap and the permittivities, and pydefect 0.10.1 for the correction", "known_error": "This sort of defect wasn't checked systematically, but donors' levels deeper than 0.1 eV were 0.3 eV from measured ones on average, and anion vacancies' 0.5 eV; those tests had no larger supercell and no relaxation in the hybrid."}, "notes": ["Charges from +2 to −2 were calculated, in a supercell of 48 atoms whose images lie 11.1 Å apart. There, at one mean-value k-point, away from Γ, VASP relaxed 19 defect structures with PBEsol, and then, with r²SCAN+rVV10, the best at each charge that the defect held. A relaxation stops, often at its first step in the second functional, once it is predicted to gain under 4 meV more in the first or 8 meV in the second, and that gain is counted. One that runs out of steps may have up to 50 meV left. The size correction (after Kumagai and Oba) uses a static permittivity of 10.5.", "An electron that might trap itself beside it wasn't sought. Only the nearest neighbours are listed, so longer bonds may be left out.", "The remaining notes are on the crystal's structure and ground state.", "The gap in r²SCAN+rVV10 is typically 20 to 30% too narrow, by our tests.", "With spin–orbit coupling a gap in r²SCAN+rVV10 is usually too narrow, so it needn't be nearer the real one than the gap without."], "values": {"host_band_gap_eV": 1.71, "stable_charges": [0], "transition_levels": []}, "structure": {"cell": {"a": 6.406}, "sites": [["Cd", "3c", 0, 0.5, 0.5], ["Zn", "1a", 0, 0, 0], ["Te", "4e", 0.2393, 0.2393, 0.2393]], "relaxed_in": "r²SCAN+rVV10", "starting_structure": "an ordered model of a disordered alloy, made by putting other elements into a structure from the Materials Project or the Crystallography Open Database and relaxing it with the learned potential PET-OMat"}, "ground_state": {"method": "r²SCAN+rVV10", "program": "our DFT code", "energy_above_hull_meV_per_atom": 8, "magnetic_order": "none"}, "notes_on_the_results": {"notes": ["VASP then relaxed the perfect cell and two of the defect's structures in HSE06, on the same lattice but without dispersion forces. The perfect cell's atoms moved by up to 0.01 Å, which gained 0.01 eV, and the defect's structures were given the same moves beforehand. The valence-band top is the perfect cell's highest level, moved by r²SCAN's step from its k-point to the true top, and the gap of 1.7 eV is HSE06's by our DFT code. These values leave out spin–orbit coupling, which narrows the ground state's gap by 0.26 eV.", "With r²SCAN+rVV10, VASP also relaxed the states that are stable or nearly so in a larger supercell, of 96 atoms whose images lie 15.7 Å apart, and corrected them likewise. That changed their energies by 0.00 eV at 0. HSE06 wasn't run in that cell, and its energies at those charges are given the same changes.", "The defect is neutral at every Fermi level, with no level found in the gap. No positive state was found to be stable in the gap (though the crossing (+2/0) lies only 0.43 eV inside the valence band). No negative state was found to be stable in the gap.", "Counting from the valence-band top, the study from r²SCAN+rVV10's energies, in the same gap, has no level in the gap.", "At a charge of 0, it has 4 Te at 2.67 Å, where Cd had 4 Te at 2.81 Å.", "The defect's own relaxation in HSE06 gained 0.02 eV at +2 and 0.00 eV at 0."]}, "run_times": {"this_property": ["Our DFT code, r²SCAN single point, 2 runs (8 atoms): 6 s (32 k-points) and 8 s (128 k-points) on 4 vCPUs (AMD EPYC).", "Our DFT code, r²SCAN single point with band energies, 3 runs (8 atoms): from 8 s (32 k-points, bands at 19 k-points) to 10 s (5×5×5 k-mesh, bands at 4 k-points) on 4 vCPUs (AMD EPYC), summing to 26 s.", "Our DFT code, HSE06 single point with band energies (8 atoms, 54 k-points, bands at 1 k-point): 37 s on 16 vCPUs (AMD EPYC).", "Our DFT code, r²SCAN DFPT Γ-point phonons, permittivity and Born charges with their ground state (8 atoms, 5×5×5 k-mesh, 7×7×7 k-mesh for the density and further k-points of its own for the field's response): 77 s on 16 vCPUs (AMD EPYC).", "pydefect, finite-size charge corrections, 17 runs: 2 to 3 s each on 4 vCPUs, summing to 41 s.", "Its runs, timed or not, include those on the perfect crystal, and the semilocal search for the defect's structures."]}}